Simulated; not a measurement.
{"formula": "Rb2SnBr6", "space_group": "Fm-3m", "property": "lattice thermal conductivity", "of": {"temperature_K": 300}, "method": {"name": "the phonons' Boltzmann equation by relaxation times, with three-phonon and isotope scattering, and wave-like tunnelling between branches, on forces from r²SCAN+rVV10", "program": "The DFT code and phono3py 4.13, with our own scripts for the force constants", "known_error": "In our tests near 300 K, some in PBEsol, crystals that were too anharmonic for this method or had imaginary modes came out at 0.3 to 4 times the measured value."}, "notes": ["The crystal is taken as perfectly ordered, and any mixing of its elements on one kind of site, as in a solid solution, would usually lower the conductivity, and greatly if their masses differ widely.", "The values leave out spin–orbit coupling.", "The remaining notes are on the crystal's structure and ground state.", "The gap of a halide in r²SCAN+rVV10 is typically 25 to 35% too narrow, by our tests."], "caution": "Some of these results are doubtful; see the notes after them.", "structure": {"cell": {"a": 10.588}, "sites": [["Rb", "8c", 0.25, 0.25, 0.25], ["Sn", "4a", 0, 0, 0], ["Br", "24e", 0.2468, 0, 0]], "relaxed_in": "r²SCAN+rVV10", "starting_structure": "a calculated one from the Materials Project"}, "values": {"conductivity_W_per_m_K": null}, "ground_state": {"method": "r²SCAN+rVV10", "program": "dft", "energy_above_hull_meV_per_atom": 0, "magnetic_order": "none"}, "notes_on_the_results": {"notes": ["The conductivity isn't settled, since the fitted force constants give imaginary phonons, among them one of 6i cm⁻¹ at Γ, with 100% of its kinetic energy on Br, which may be the fit's error or a real instability.", "With the imaginary modes simply left out, phono3py gives 0.26 W/(m K) at 300 K, as a mean over directions. That is by relaxation times and tunnelling, and without four-phonon scattering. It may be far off, and counts as no value. In our test in DFT, five real crystals with modes of up to 110i cm⁻¹ came out at 0.3 to 1.9 times their measured conductivities.", "Its harmonic spectrum, by frozen waves, leaves it unsettled whether any mode is imaginary. The lowest came out at 5i cm⁻¹ at Γ."]}, "run_times": {"this_property": ["Drawing of randomly displaced supercells: 1 s on 4 vCPUs (Intel Xeon).", "r²SCAN+rVV10 single point, 60 runs: from 5 s (27 atoms, 12 k-points) to 17 s (36 atoms, 12 k-points) on 16 vCPUs, summing to 11 min.", "r²SCAN DFPT permittivity and Born charges with their ground state (9 atoms, 4×4×4 k-mesh, further k-points of its own for the field's response): 22 s on 4 vCPUs (AMD EPYC).", "phono3py, harmonic phonons, after a fit of force constants to given forces (9 atoms, 1,331 q-points): 8 s on 16 vCPUs (AMD EPYC).", "phono3py, phonon Boltzmann transport by relaxation times with three-phonon scattering, after a fit of force constants to given forces (9 atoms, 1,331 q-points): 27 s on 16 vCPUs (AMD EPYC).", "Together these used 3.1 vCPU-hours."]}}